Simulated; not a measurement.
{"formula": "CsIn3F10", "space_group": "Pmma", "property": "electric field gradients and quadrupole couplings", "method": {"name": "r²SCAN", "program": "dft", "known_error": "In our tests on 74 crystals, 83 quadrupole couplings of various elements lay typically 10% from the measured ones, and within 25% four times in five, though small ones can be far off."}, "notes": ["The gradients are for atoms at rest. Vzz is the tensor's principal value of largest size. A coupling is the size of eQVzz/h, for the isotope's tabulated quadrupole moment Q (Stone, IAEA, INDC(NDS)-0833, 2021). A site's number counts its element's sites in the structure's order.", "Spin–orbit coupling is left out, which can move the gradients at and beside In. In our tests it moved some heavy elements' by next to nothing, and Bi's in Bi₂Se₃ by over half.", "The remaining notes are on the crystal's structure and ground state.", "The gap of a halide in r²SCAN is typically 25 to 35% too narrow, by our tests."], "caution": "Some of these results are doubtful; see the notes after them.", "structure": {"cell": {"a": 8.142, "b": 7.778, "c": 6.822}, "sites": [["Cs", "2e", 0.25, 0, 0.0219], ["In", "2b", 0, 0.5, 0], ["In", "4h", 0, 0.2302, 0.5], ["F", "2d", 0, 0.5, 0.5], ["F", "2f", 0.25, 0.5, 0.075], ["F", "4i", 0.0286, 0, 0.6737], ["F", "4k", 0.25, 0.2207, 0.4334], ["F", "8l", 0.0445, 0.3023, 0.8032]], "relaxed_in": "r²SCAN", "starting_structure": "a calculated one from the Materials Cloud three-dimensional crystals database, as copied in the data set Massive Atomic Diversity"}, "values": {"sites": {"Cs": {"Vzz_1e21_V_per_m2": -7.12, "asymmetry": 0.48, "isotope": "133Cs", "quadrupole_coupling_size_MHz": 0.59, "highest_NQR_line_MHz": 0.123}, "In1": {"Vzz_1e21_V_per_m2": -3.74, "asymmetry": 0.87, "Vzz_axis": "along b", "isotope": "115In", "quadrupole_coupling_size_MHz": 69.8, "highest_NQR_line_MHz": 10.9}, "In2": {"Vzz_1e21_V_per_m2": -3.26, "asymmetry": 0.58, "Vzz_axis": "along b (towards a neighbouring F)", "isotope": "115In", "quadrupole_coupling_size_MHz": 60.8, "highest_NQR_line_MHz": 9.85}, "F1": {"Vzz_1e21_V_per_m2": 13.9, "asymmetry": 0.22}, "F2": {"Vzz_1e21_V_per_m2": 12.2, "asymmetry": 0.07}, "F3": {"Vzz_1e21_V_per_m2": 6.61, "asymmetry": 0.5}, "F4": {"Vzz_1e21_V_per_m2": 12.4, "asymmetry": 0.2}, "F5": {"Vzz_1e21_V_per_m2": 10.7, "asymmetry": 0.22}}}, "ground_state": {"method": "r²SCAN", "program": "dft", "energy_above_hull_meV_per_atom": 0, "magnetic_order": "none"}, "notes_on_the_results": {"notes": ["By Löwdin's projections, In1's p orbital along the axis of Vzz holds 0.33 electrons, and the two across it 0.31 each on average; In2's p orbital along the axis of Vzz holds 0.33 electrons, and the two across it 0.32 each on average. These counts move charge from anions to cations, so they compare only between sites with like neighbours, and to about 0.03 electron. In our tests an imbalance of under 0.2 electron followed the gradient poorly.", "Where the asymmetry is near 1, Vzz's sign and axis say little."]}, "run_times": {"this_property": ["r²SCAN single point with electric field gradients (28 atoms, 96 k-points): 12 s on 16 vCPUs (AMD EPYC).", "r²SCAN single point (28 atoms, 96 k-points): 15 s on 16 vCPUs (AMD EPYC).", "Together these used 7.2 vCPU-minutes."]}}